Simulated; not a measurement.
{"formula": "Ti4Rh2Zn3", "space_group": "C2/m", "property": "orbital make-up of the electronic states", "method": {"name": "r²SCAN, with Löwdin's projections of the states", "program": "our DFT code", "known_error": "In our tests on 61 crystals, our DFT code and VASP agreed within 0.05 eV on a centre and 1 point on a share nine times in ten, but another choice of orbitals often changes a share by 10 to 60% of itself, and typically moves a centre by 0.1 eV, or by 0.3 for an early metal's d and 0.7 for a metal's p."}, "notes": ["Our DFT code projects the states on free atoms' orbitals, made orthogonal by Löwdin's method, and our own script averages over energy, so counts and shares are approximate.", "A shell's centre is the mean energy of the middle 80% of its filled states, over all its element's atoms, and its marks are the means around their 10% and 90% points. Its count includes its share of the bonds, so a formally empty shell has one too.", "In our tests against measurement (in arXiv:1505.05245 and arXiv:2007.11150), r²SCAN put the d states of Zn and Cd 1.6 to 3.2 eV too high.", "Energies are from the Fermi level, and states are counted down to −12 eV, or −17 for Ti 3d and Zn 3d. A shell may have gaps between its marks, so its centre is a mean and needn't be a level. Weight in a distant band can pull a mark far out, and the centre too.", "Densities of states are of both spins, and are converged to about 5%, except beside narrow peaks and in dips. Those at the Fermi level are averaged over about 0.1 eV, so beside a steep edge they take in its tail.", "The rest of the states lies in shells that aren't named, such as most elements' outer s, or in no orbital, as between the atoms. Most metals' empty p shells aren't projected on, so their neighbours' counts and shares take in part of that weight."], "caution": "The crystal's structure or ground state is in some doubt; see the notes after the results.", "structure": {"cell": {"a": 13.088, "b": 4.358, "c": 5.129, "beta": 112.33}, "sites": [["Ti", "4i", 0.2247, 0, 0.1516], ["Ti", "4i", 0.4457, 0, 0.2179], ["Rh", "4i", 0.3467, 0, 0.7017], ["Zn", "2a", 0, 0, 0], ["Zn", "4i", 0.1181, 0, 0.5674]], "relaxed_in": "r²SCAN", "starting_structure": "a calculated one from the Alexandria database"}, "values": {"filled_shells": {"Ti 3d": {"electrons_per_atom": 3.0, "centre_eV": -1.77, "lower_mark_eV": -4.4, "upper_mark_eV": -0.3}, "Rh 4d": {"electrons_per_atom": 8.4, "centre_eV": -3.26, "lower_mark_eV": -4.5, "upper_mark_eV": -1.9}, "Zn 3d": {"electrons_per_atom": 9.9, "centre_eV": -7.34, "lower_mark_eV": -7.7, "upper_mark_eV": -7.0}}, "states_at_the_fermi_level_per_eV_per_atom": 0.56, "mean_states_per_eV_per_atom_in_ranges_from_the_fermi_level": {"−1.5 to 0 eV": 0.74, "−0.3 to 0 eV": 0.66, "0 to 0.3 eV": 0.58, "0 to 1.5 eV": 0.85}, "shares_at_the_fermi_level_percent": {"Ti 3d": 69, "Rh 4d": 13, "Zn 3d": 1, "the rest": 17}, "states_at_the_fermi_level_per_eV_per_atom_of_its_element": {"Ti 3d": 0.86, "Rh 4d": 0.33, "Zn 3d": 0.014}}, "ground_state": {"method": "r²SCAN", "program": "our DFT code", "energy_above_hull_meV_per_atom": 116, "magnetic_order": "antiferromagnetic"}, "notes_on_the_results": {"notes": ["Within 1.5 eV of the Fermi level the density of states, per eV and atom and averaged over about 0.1 eV, is highest (1.07) at +0.65 eV. Within 1.5 eV of the Fermi level it is lowest (0.48) at the lower end of that range.", "The remaining notes are on the crystal's structure and ground state.", "DFT often gives a metal weak moments that the real one lacks, so this one's may not be real."]}, "run_times": {"this_property": ["Our DFT code, r²SCAN single point with density of states (18 atoms, 9×9×9 k-mesh, 16×16×16 k-mesh for the density of states, spin-polarised): 9.7 min on 16 vCPUs (AMD EPYC)."]}}